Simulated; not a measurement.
{"formula": "MgNiSn2", "space_group": "Cmmm", "property": "electric field gradients and quadrupole couplings", "method": {"name": "r²SCAN", "program": "our DFT code", "known_error": "In our tests on 74 crystals, 83 quadrupole couplings of various elements lay typically 10% from the measured ones, and within 25% four times in five, though small ones can be far off."}, "notes": ["The gradients are for atoms at rest. Vzz is the tensor's principal value of largest size. A coupling is the size of eQVzz/h, for the isotope's tabulated quadrupole moment Q (Stone, IAEA, INDC(NDS)-0833, 2021).", "Spin–orbit coupling is left out, which can move the gradients at and beside Sn. In our tests it moved some heavy elements' by next to nothing, and Bi's in Bi₂Se₃ by over half.", "The gradient at Ni is less sure than the known error says. In our repeats of gradients over 0.3 × 10²¹ V/m² that passed our other checks, our DFT code's and VASP's sizes differed by over a quarter at 17 of 48 sites of Ni and 12 of 44 of Ir, against 4% of all others.", "The remaining notes are on the crystal's structure and ground state.", "r²SCAN puts grey tin, the reference for Sn, about 0.1 eV per atom too far below white tin, the metal (against the real difference in Mehl et al., arXiv:2010.07168). So a metal's formation energy can be about 0.1 eV too high for each Sn atom, as our fit to measured intermetallics also finds, with a wide scatter. That changes its energy above the hull only where elemental Sn is a competing phase."], "caution": "Some of these results are doubtful; see the notes after them.", "values": {"sites": {"Mg": {"Vzz_1e21_V_per_m2": 2.83, "asymmetry": 0.27, "Vzz_axis": "along b", "isotope": "25Mg", "quadrupole_coupling_size_MHz": 13.6, "highest_NQR_line_MHz": 4.02}, "Ni": {"Vzz_1e21_V_per_m2": -2.26, "asymmetry": 0.24, "isotope": "61Ni", "quadrupole_coupling_size_MHz": 8.86, "highest_NQR_line_MHz": 4.47}, "Sn": {"Vzz_1e21_V_per_m2": -12.1, "asymmetry": 0.13}}}, "structure": {"cell": {"a": 4.582, "b": 11.903, "c": 3.102}, "sites": [["Mg", "2a", 0, 0, 0], ["Ni", "2c", 0.5, 0, 0.5], ["Sn", "4i", 0, 0.327, 0]], "relaxed_in": "r²SCAN", "starting_structure": "a calculated one from the Alexandria database"}, "ground_state": {"method": "r²SCAN", "program": "our DFT code", "energy_above_hull_meV_per_atom": 87, "magnetic_order": "none"}, "notes_on_the_results": {"notes": ["At Ni and Sn, a coarser mesh of k-points may change the gradient by up to a quarter, or by 0.04 × 10²¹ V/m² where it is small.", "The remaining notes are on the crystal's structure and ground state.", "The crystal's relaxation began in space group Cmcm with 8 atoms in the primitive cell, and ended within 0.03 Å of the higher symmetry of space group Cmmm."]}, "run_times": {"this_property": ["Our DFT code, r²SCAN single point with electric field gradients, 2 runs (4 atoms): 19 s (4,704 k-points) and 30 s (12,000 k-points) on 16 vCPUs (Intel Xeon)."]}}